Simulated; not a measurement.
{"material": "amorphous SiO₂/largely crystalline HfO₂ with an oxide layer of 75% In and 25% Mg", "family": "dipole layers between amorphous silica and largely crystalline hafnia", "design": {"dopant": "Mg", "codopant": "In", "share": 75}, "added_cations_1e14_per_cm2": {"In": 5.44, "Mg": 1.81}, "method": "Learned potentials made this structure. NEP89 quenched the two films, and PET-MAD relaxed them, and then, with every mass set to 25 u, melted the middle of the stack at 5000 K, held it at 3200 K for 4.5 ps, cooled it to 1400 K in 9 ps and then to 100 K, and relaxed it. r²SCAN at 500 eV (PAW, Γ point, dipole correction) then relaxed it for up to 12 steps, towards 0.12 eV/Å. Atoms tagged 0 stayed where the potentials put them, and those tagged 2 moved as one body. The undoped stacks' and crystalline oxides' values were calculated beforehand in the DFT code, with the same PAW files. A threshold shift is the vacuum step of a blank, which is the same stack with a layer of HfO₂, less this stack's.", "check_against_measurements": "This method missed its check: for six elements, differences between mean shifts were 0.32 V off, where 0.25 was allowed and predicting no change gives 0.44. That supports a large change's direction, and not its size. The other quantities are unchecked. No measured shift was compared for In.", "limits": "There is no silicon channel, gate metal or fixed charge, and the layer was put at the interface by hand. The potentials have no explicit long-range electrostatics. PET-MAD's energies favour large dipoles more than r²SCAN's do, so it probably exaggerates differences between layers. The slab's free faces can set its gap. The melt's height is fixed by an assumed volume for each oxide, which the added thickness mostly repeats.", "note": "This is one small glass. Its step scatters from glass to glass by 0.6 to 1.2 V, depending on the layer, so only the mean of many is a prediction. A state's shares are as the DFT code divides it among the atoms, and another division would give other shares.", "zero_of_the_shifts": "The blank only adds HfO₂ to HfO₂, which should shift nothing, yet its vacuum step lies 0.26 ± 0.05 V from that of the stack with no layer, for an unknown cause. So the zero of these shifts is unsure by about that much, and those from the blank were mostly more negative than the measured ones.", "threshold_shift_of_all_cells_V": {"mean": -0.276, "standard_error": 0.065, "cells": 128, "mean_from_the_stack_with_no_layer": -0.012}, "r2SCAN": {"vacuum_step_hafnia_less_silica_eV": -0.736, "slab_gap_eV": 2.847, "highest_filled_state_shares": {"Si": 0.0, "O": 0.95, "Hf": 0.04, "In": 0.0, "Mg": 0.0}, "lowest_empty_state_shares": {"Si": 0.02, "O": 0.53, "Hf": 0.05, "In": 0.39, "Mg": 0.0}, "threshold_shift_V": -1.043, "largest_force_left_eV_per_angstrom": 0.3, "dopants": {"In": {"effective_coordination_number": 5.15, "oxygen_bond_angstrom": 2.154, "share_of_its_oxygens_on_Si": 0.22, "share_of_its_oxygens_on_Hf": 0.85}, "Mg": {"effective_coordination_number": 3.82, "oxygen_bond_angstrom": 1.982, "share_of_its_oxygens_on_Si": 0.33, "share_of_its_oxygens_on_Hf": 0.67}}, "Si_O_Si_bridges": 42, "oxygens_on_one_Si": 12, "O_O_bonds": 0}, "structure_from_the_learned_potentials": {"cell_angstrom": [10.5, 10.5, 29.0], "elements": "Si O O Si O O O O O O O O O O Si O O O O Si O Si O Si O O O Si O O Si O Si Si O O O O O Si O O Si Si Si Si Si O O O O O O Si Si O O O Si Si Si Si O O O O O O Si Si O O O O O Hf O O Hf Hf O O O Hf Hf O Hf O Hf O O Hf O O O O O O O O O O Hf Hf O Hf O Hf Hf Hf O O Hf O O O O O O O O Hf O O O O O O Hf O O Hf O Hf Hf O Hf O Hf Hf Hf O O O O O In In In O O O O Mg In O O O O In Mg In O", "tags": "0110000011001011011111110101001001100110111010111110011011000011000001101222211212122212221112222212212111211111211122111211212112221111222121221111111111111111111", "positions_angstrom": [[5.218, 5.362, 8.086], [2.828, 6.517, 10.431], [8.598, 6.074, 10.279], [4.324, 3.213, 6.197], [1.137, 1.319, 6.013], [6.629, 0.207, 6.216], [0.399, 10.289, 8.167], [4.559, 6.758, 7.527], [2.827, 3.07, 10.552], [4.313, 1.786, 12.385], [2.836, 3.386, 5.555], [2.194, 7.564, 6.743], [0.777, 8.13, 10.038], [7.838, 1.337, 8.333], [1.984, 2.242, 9.394], [0.473, 5.403, 9.805], [4.456, 1.588, 6.326], [9.034, 9.458, 9.758], [7.159, 4.436, 11.658], [0.234, 1.675, 11.727], [5.52, 5.51, 9.665], [4.004, 10.232, 9.417], [2.828, 0.85, 9.303], [5.794, 4.286, 10.727], [0.028, 6.51, 5.595], [0.832, 6.582, 12.173], [10.154, 7.907, 7.748], [1.265, 6.642, 10.578], [5.563, 3.87, 5.321], [4.366, 4.037, 7.62], [2.933, 2.589, 12.13], [4.326, 9.26, 6.375], [7.028, 4.199, 6.023], [9.472, 5.083, 9.265], [0.953, 5.939, 14.821], [3.38, 8.829, 8.739], [7.637, 2.713, 6.231], [4.499, 9.638, 10.799], [9.74, 2.686, 12.536], [1.472, 2.885, 6.292], [2.823, 3.8, 13.227], [7.662, 9.788, 12.065], [5.162, 1.353, 13.711], [0.607, 7.782, 6.425], [1.607, 6.844, 13.572], [0.201, 0.11, 6.546], [8.704, 10.377, 11.066], [6.205, 2.969, 9.86], [10.135, 0.174, 11.805], [8.729, 5.487, 13.107], [3.197, 6.385, 13.374], [1.792, 2.91, 7.883], [9.182, 0.542, 6.234], [7.905, 5.958, 11.754], [7.738, 2.363, 9.568], [9.522, 5.233, 7.644], [4.669, 4.608, 11.807], [0.534, 2.041, 10.145], [10.381, 8.952, 8.98], [7.81, 1.194, 6.731], [5.103, 0.162, 6.767], [3.623, 8.076, 7.314], [8.766, 3.618, 9.462], [8.13, 1.396, 10.782], [5.194, 0.178, 8.375], [0.514, 9.245, 5.711], [6.644, 5.122, 7.318], [0.252, 3.848, 5.819], [9.777, 5.136, 6.057], [3.972, 4.944, 13.246], [1.668, 1.64, 12.468], [8.309, 4.967, 5.335], [0.187, 9.945, 19.806], [5.434, 8.516, 21.854], [5.435, 5.797, 21.67], [1.937, 7.052, 23.251], [1.936, 5.798, 21.67], [5.145, 4.849, 14.371], [9.148, 5.617, 19.52], [5.432, 1.796, 23.243], [6.516, 9.953, 19.353], [3.682, 0.503, 23.608], [3.399, 9.786, 19.992], [7.183, 9.634, 22.14], [0.184, 4.389, 22.157], [1.931, 3.271, 21.861], [5.104, 6.211, 15.96], [7.18, 2.944, 23.677], [8.931, 1.796, 23.246], [8.933, 3.275, 21.864], [1.779, 8.188, 18.311], [4.405, 3.176, 16.536], [10.434, 7.355, 16.682], [7.183, 8.198, 23.673], [1.927, 0.548, 21.656], [8.938, 5.802, 21.676], [8.93, 0.549, 21.657], [1.936, 8.518, 21.853], [8.762, 9.729, 17.535], [0.181, 2.943, 23.679], [5.432, 0.545, 21.656], [3.4, 5.05, 16.287], [3.683, 4.386, 22.15], [2.022, 10.391, 18.513], [0.084, 4.039, 20.063], [4.842, 8.881, 18.984], [3.685, 8.2, 23.672], [2.032, 3.619, 19.239], [7.644, 3.91, 17.109], [8.099, 3.356, 13.33], [5.607, 7.712, 17.425], [3.715, 4.241, 20.062], [5.434, 7.05, 23.252], [8.393, 7.31, 18.646], [8.434, 3.701, 15.249], [4.121, 7.104, 19.575], [7.18, 0.502, 23.612], [3.687, 5.755, 23.625], [1.794, 5.418, 18.39], [6.445, 9.983, 16.33], [0.907, 10.214, 16.865], [3.684, 9.635, 22.136], [7.265, 4.748, 19.876], [5.673, 4.734, 17.43], [7.185, 5.755, 23.63], [1.465, 8.384, 14.064], [8.935, 8.521, 21.862], [0.071, 7.008, 19.902], [4.675, 9.339, 15.708], [5.434, 3.27, 21.858], [0.192, 5.756, 23.633], [1.93, 1.796, 23.244], [6.794, 7.06, 12.006], [7.231, 0.548, 17.861], [1.924, 6.545, 16.77], [9.279, 4.753, 17.728], [0.185, 9.636, 22.138], [0.179, 0.501, 23.613], [8.937, 7.053, 23.258], [10.156, 8.426, 18.554], [7.183, 4.389, 22.155], [4.352, 1.862, 15.042], [3.681, 2.944, 23.673], [0.188, 8.199, 23.672], [3.881, 10.007, 17.495], [5.7, 7.798, 14.788], [5.342, 5.455, 19.498], [9.307, 6.012, 15.15], [6.953, 8.605, 13.419], [8.424, 2.091, 18.456], [3.126, 2.614, 17.82], [6.635, 2.052, 13.558], [7.412, 5.978, 16.089], [2.086, 6.936, 19.93], [7.6, 8.05, 16.79], [8.676, 8.262, 14.829], [5.191, 10.222, 13.905], [1.219, 1.718, 19.139], [3.469, 7.613, 16.034], [9.818, 1.64, 19.884], [4.208, 7.753, 10.555], [0.068, 9.111, 15.378], [6.255, 2.275, 17.092]]}, "structure_after_r2SCAN": {"cell_angstrom": [10.5, 10.5, 29.0], "elements": "Si O O Si O O O O O O O O O O Si O O O O Si O Si O Si O O O Si O O Si O Si Si O O O O O Si O O Si Si Si Si Si O O O O O O Si Si O O O Si Si Si Si O O O O O O Si Si O O O O O Hf O O Hf Hf O O O Hf Hf O Hf O Hf O O Hf O O O O O O O O O O Hf Hf O Hf O Hf Hf Hf O O Hf O O O O O O O O Hf O O O O O O Hf O O Hf O Hf Hf O Hf O Hf Hf Hf O O O O O In In In O O O O Mg In O O O O In Mg In O", "tags": "0110000011001011011111110101001001100110111010111110011011000011000001101222211212122212221112222212212111211111211122111211212112221111222121221111111111111111111", "positions_angstrom": [[5.218, 5.362, 8.086], [2.901, 6.517, 10.316], [8.698, 6.073, 10.27], [4.324, 3.213, 6.197], [1.137, 1.319, 6.013], [6.629, 0.207, 6.216], [0.399, 10.289, 8.167], [4.559, 6.758, 7.527], [2.836, 3.082, 10.496], [4.457, 1.808, 12.178], [2.836, 3.386, 5.555], [2.194, 7.564, 6.743], [0.801, 8.129, 10.014], [7.838, 1.337, 8.333], [1.994, 2.222, 9.371], [0.564, 5.395, 9.72], [4.456, 1.588, 6.326], [9.047, 9.476, 9.725], [7.237, 4.429, 11.628], [0.339, 1.593, 11.728], [5.577, 5.513, 9.652], [4.013, 10.222, 9.417], [2.84, 0.838, 9.286], [5.88, 4.284, 10.701], [0.028, 6.51, 5.595], [0.919, 6.531, 12.073], [10.154, 7.907, 7.748], [1.342, 6.637, 10.486], [5.563, 3.87, 5.321], [4.366, 4.037, 7.62], [3.016, 2.516, 12.029], [4.326, 9.26, 6.375], [7.028, 4.199, 6.023], [9.543, 5.086, 9.25], [1.055, 5.896, 14.7], [3.38, 8.829, 8.739], [7.637, 2.713, 6.231], [4.514, 9.622, 10.789], [9.961, 2.631, 12.618], [1.472, 2.885, 6.292], [2.874, 3.683, 13.173], [7.561, 9.844, 11.839], [5.342, 1.308, 13.446], [0.607, 7.782, 6.425], [1.691, 6.79, 13.46], [0.201, 0.11, 6.546], [8.744, 10.416, 11.014], [6.28, 2.974, 9.829], [10.158, 0.118, 11.831], [8.856, 5.452, 13.067], [3.288, 6.308, 13.286], [1.792, 2.91, 7.883], [9.182, 0.542, 6.234], [8.009, 5.928, 11.745], [7.812, 2.386, 9.547], [9.522, 5.233, 7.644], [4.723, 4.558, 11.753], [0.563, 1.989, 10.144], [10.381, 8.952, 8.98], [7.81, 1.194, 6.731], [5.103, 0.162, 6.767], [3.623, 8.076, 7.314], [8.851, 3.622, 9.439], [8.298, 1.48, 10.77], [5.194, 0.178, 8.375], [0.514, 9.245, 5.711], [6.644, 5.122, 7.318], [0.252, 3.848, 5.819], [9.777, 5.136, 6.057], [4.004, 4.846, 13.178], [1.829, 1.467, 12.358], [8.309, 4.967, 5.335], [0.26, 10.174, 19.443], [5.53, 8.681, 21.434], [5.532, 5.962, 21.25], [2.034, 7.216, 22.832], [2.033, 5.963, 21.25], [5.133, 4.632, 14.337], [9.321, 5.822, 19.108], [5.528, 1.961, 22.823], [6.646, 10.015, 19.107], [3.779, 0.668, 23.188], [3.523, 9.998, 19.607], [7.28, 9.799, 21.72], [0.281, 4.554, 21.738], [2.028, 3.436, 21.441], [5.214, 6.32, 15.785], [7.277, 3.108, 23.258], [9.027, 1.961, 22.826], [9.03, 3.439, 21.445], [1.848, 8.417, 17.997], [4.557, 3.233, 16.119], [10.521, 7.504, 16.394], [7.279, 8.363, 23.254], [2.024, 0.713, 21.237], [9.034, 5.967, 21.256], [9.027, 0.714, 21.237], [2.032, 8.683, 21.434], [8.829, 9.912, 17.154], [0.278, 3.108, 23.259], [5.529, 0.71, 21.236], [3.486, 5.276, 16.106], [3.78, 4.551, 21.73], [2.114, 10.594, 18.147], [0.171, 4.188, 19.649], [4.912, 9.034, 18.596], [3.782, 8.365, 23.253], [2.168, 3.823, 18.803], [7.658, 3.918, 17.125], [8.275, 3.349, 13.284], [5.797, 7.388, 17.502], [3.839, 4.438, 19.634], [5.531, 7.215, 22.833], [8.522, 7.494, 18.284], [8.48, 3.659, 15.189], [4.093, 7.374, 19.359], [7.277, 0.666, 23.193], [3.784, 5.92, 23.205], [1.804, 5.656, 18.107], [6.293, 9.883, 16.328], [0.969, 10.359, 16.508], [3.781, 9.799, 21.716], [7.415, 4.876, 19.257], [5.716, 4.667, 17.13], [7.281, 5.92, 23.21], [1.634, 8.328, 13.97], [9.031, 8.686, 21.442], [0.152, 7.251, 19.577], [4.588, 9.595, 15.327], [5.531, 3.435, 21.439], [0.288, 5.92, 23.213], [2.027, 1.961, 22.825], [6.87, 7.009, 11.965], [7.321, 0.617, 17.613], [2.044, 6.771, 16.51], [9.42, 4.947, 17.279], [0.282, 9.801, 21.718], [0.276, 0.666, 23.194], [9.033, 7.218, 22.838], [10.24, 8.652, 18.197], [7.28, 4.553, 21.735], [4.484, 1.563, 14.835], [3.778, 3.109, 23.254], [0.285, 8.364, 23.252], [3.897, 10.194, 17.154], [5.757, 7.94, 14.67], [5.416, 5.773, 19.064], [9.448, 5.83, 15.243], [7.065, 8.626, 13.266], [8.444, 2.239, 18.235], [3.198, 2.807, 17.371], [6.767, 2.072, 13.402], [7.424, 6.064, 15.795], [2.141, 7.191, 19.629], [7.62, 8.109, 16.482], [8.714, 8.456, 14.594], [5.428, 10.19, 13.536], [1.317, 1.931, 18.725], [3.652, 7.842, 15.901], [9.972, 1.864, 19.565], [4.29, 7.736, 10.532], [0.089, 9.228, 15.055], [6.343, 2.273, 16.751]]}, "run_times": ["melt and quench of 2 cells with the learned potential PET-MAD, 64 runs (163 atoms): 2,043 to 5,865 s each on 4 vCPUs (AMD EPYC, Intel Xeon).", "r²SCAN relaxation, 128 runs (163 atoms): 87 to 713 s each on 16 vCPUs (AMD EPYC, Intel Xeon).", "HSE06 single point, 4 runs (163 atoms): 634 to 851 s each on 16 vCPUs (AMD EPYC, Intel Xeon)."]}